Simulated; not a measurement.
{"formula": "Y2PtSn", "space_group": "P2_1/m", "property": "surface energy and work function", "of": {"face": "(1 0 0)", "termination": "Y, with Y at 0.13 Å and PtSn at 0.70 Å beneath it as cut"}, "method": {"name": "r²SCAN on a slab", "program": "dft", "known_error": "In our r²SCAN tests, work functions were 0.2 eV too low on average and up to 0.7 (37 faces of 16 crystals), and five elements' mean surface energies within 21% of measurement; compounds' are untested."}, "notes": ["The surface stress is rough: in our test on one face of a metal, it went from 0.8 to 1.9 N/m with the mesh and the thickness.", "The cut breaks 16.9 Y–Y (3.63 to 3.80 Å), 5.6 Y–Pt (3.04 Å) and 5.6 Y–Sn (3.15 Å) bonds per nm², for the two new faces together.", "The slab is bare and stoichiometric. A learned potential (PET-OMat) chose its cut and starting positions, from which r²SCAN relaxed it. A reconstruction may have been missed, and no other thickness was tried.", "The values leave out spin–orbit coupling."], "values": {"surface_energy_J_per_m2": 0.91, "work_function_eV": 3.14, "tensile_surface_stress_averaged_over_directions_N_per_m": 1.1, "outer_atoms_move_out_from_slab_middle_A": {"Y": -0.24}}, "structure": {"cell": {"a": 6.067, "b": 4.352, "c": 8.157, "beta": 111.22}, "sites": [["Y", "2e", 0.205, 0.25, 0.4472], ["Y", "2e", 0.2287, 0.25, 0.9051], ["Pt", "2e", 0.6669, 0.25, 0.2945], ["Sn", "2e", 0.6751, 0.25, 0.7925]], "relaxed_in": "r²SCAN", "starting_structure": "a calculated one from the Alexandria database", "slab": {"atoms": 24, "thickness_A": 17.0, "surface_cell": {"a": 4.35, "b": 8.16, "gamma": 90.0}}}, "ground_state": {"method": "r²SCAN", "program": "dft", "energy_above_hull_meV_per_atom": 0, "magnetic_order": "none"}, "run_times": {"this_property": ["The learned potential PET-OMat, first guess at the structure, which DFT may not use (8 atoms): 7 s on 4 vCPUs (Intel Xeon).", "The learned potential PET-OMat, screening and relaxations of candidate slabs, 3 runs (at most 112 atoms): from 34 s (1 face) to 2.3 min (14 faces) on 16 vCPUs (AMD EPYC), summing to 3.5 min.", "r²SCAN relaxation in a fixed cell, 3 runs (cell with vacuum): from 14 s (16 atoms, 54 k-points, 4 steps) to 43 s (24 atoms, 45 k-points, 5 steps) on 16 vCPUs, summing to 90 s.", "r²SCAN single point, 5 runs: from 12 s (16 atoms, 117 k-points, cell with vacuum) to 46 s (24 atoms, 91 k-points, cell with vacuum) on 16 vCPUs, summing to 2.0 min.", "r²SCAN single point (8 atoms, 1,092 k-points): 2.0 min on 4 vCPUs (Intel Xeon Platinum 8488C).", "Together these used 2.0 vCPU-hours.", "These runs were for 3 cuts of its faces together."]}}